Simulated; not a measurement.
{"formula": "CaAg2RhF8", "space_group": "P2/m", "property": "infrared spectrum", "method": {"name": "PBEsol+U (U = 5 eV on Ag and 3.5 eV on Rh), from the harmonic vibrations at Γ and the Born charges", "program": "dft", "known_error": "In our tests of r²SCAN on 200 measured infrared and Raman lines of 41 crystals, half of the frequencies were within 1.6% and nine in ten within 7%, soft ones worst, but no intensity was compared with a measurement; none of those tests was on a magnet or was in PBEsol+U."}, "notes": ["By symmetry, the optical modes are 8Ag + 7Bg, seen in Raman spectra alone; and 7Au + 11Bu, seen in infrared spectra alone.", "Only a few kinds of bond are examined in naming a mode's motion, so it may also stretch others.", "The lines are at their harmonic, transverse frequencies, and a negative one is imaginary. Stability away from Γ wasn't calculated. Intensities are areas, averaged over directions and for a mole of the formula as it's written. A relative one has the largest as 100, and is null where symmetry forbids the line. Brackets give the direction of the field that is absorbed. Only the main shares of the kinetic energy are given.", "HSE06, or a U, can also open a gap in a crystal that is really a metal, and an insulator's response then doesn't apply to it.", "The remaining notes are on the crystal's structure and ground state.", "Without a U, r²SCAN can turn an insulating oxide or halide with moments into a metal.", "r²SCAN can give a metal moments that are too large, or that the real one lacks, and can choose the wrong order."], "caution": "Some of these results are doubtful; see the notes after them.", "structure": {"cell": {"a": 4.453, "b": 6.952, "c": 5.452, "beta": 96.82}, "sites": [["Ag", "2i", 0, 0.2568, 0], ["Ca", "1g", 0.5, 0, 0.5], ["Rh", "1h", 0.5, 0.5, 0.5], ["F", "2m", 0.063, 0, 0.2524], ["F", "2n", 0.1187, 0.5, 0.2815], ["F", "4o", 0.4026, 0.2826, 0.7121]], "relaxed_in": "r²SCAN", "starting_structure": "a calculated one from the Alexandria database"}, "values": {"infrared_active_lines": 18, "strongest_line_cm-1": null, "as_calculated_for_the_unstable_structure": {"strongest_line_cm-1": 572, "its_intensity_km_per_mol": 738, "total_intensity_km_per_mol": 2929, "highest_polar_longitudinal_frequency_cm-1": 623, "lines": [{"frequency_cm-1": -498, "symmetry": "Bg", "relative_intensity": null, "raman_active": true, "kinetic_energy": "F 99%", "motion": "stretches Rh–F antisymmetrically"}, {"frequency_cm-1": -24, "symmetry": "Bu (⊥ b)", "relative_intensity": 12, "raman_active": false, "kinetic_energy": "F 75%"}, {"frequency_cm-1": 40, "symmetry": "Bg", "relative_intensity": null, "raman_active": true, "kinetic_energy": "Ag 86%"}, {"frequency_cm-1": 70, "symmetry": "Ag", "relative_intensity": null, "raman_active": true, "kinetic_energy": "F 98%", "motion": "turns RhF₆ groups"}, {"frequency_cm-1": 76, "symmetry": "Bg", "relative_intensity": null, "raman_active": true, "kinetic_energy": "Ag 92%"}, {"frequency_cm-1": 79, "symmetry": "Bu (⊥ b)", "relative_intensity": 2, "raman_active": false, "kinetic_energy": "F 43%, Ag 31%, Rh 22%"}, {"frequency_cm-1": 81, "symmetry": "Au (∥ b)", "relative_intensity": 0, "raman_active": false, "kinetic_energy": "Ag 48%, Rh 22%, F 20%"}, {"frequency_cm-1": 89, "symmetry": "Ag", "relative_intensity": null, "raman_active": true, "kinetic_energy": "Ag 54%, F 46%"}, {"frequency_cm-1": 98, "symmetry": "Bu (⊥ b)", "relative_intensity": 7, "raman_active": false, "kinetic_energy": "Ag 41%, F 30%, Rh 18%"}, {"frequency_cm-1": 115, "symmetry": "Bu (⊥ b)", "relative_intensity": 5, "raman_active": false, "kinetic_energy": "Ca 66%, F 19%"}, {"frequency_cm-1": 117, "symmetry": "Bg", "relative_intensity": null, "raman_active": true, "kinetic_energy": "F 91%", "motion": "turns RhF₆ groups"}, {"frequency_cm-1": 141, "symmetry": "Ag", "relative_intensity": null, "raman_active": true, "kinetic_energy": "F 58%, Ag 42%"}, {"frequency_cm-1": 175, "symmetry": "Bu (⊥ b)", "relative_intensity": 1, "raman_active": false, "kinetic_energy": "F 46%, Ca 28%, Ag 19%"}, {"frequency_cm-1": 192, "symmetry": "Bu (⊥ b)", "relative_intensity": 7, "raman_active": false, "kinetic_energy": "F 69%", "motion": "bends RhF₆ groups"}, {"frequency_cm-1": 194, "symmetry": "Bg", "relative_intensity": null, "raman_active": true, "kinetic_energy": "F 97%", "motion": "stretches Ag–F"}, {"frequency_cm-1": 206, "symmetry": "Au (∥ b)", "relative_intensity": 5, "raman_active": false, "kinetic_energy": "F 88%", "motion": "bends RhF₆ groups"}, {"frequency_cm-1": 208, "symmetry": "Bg", "relative_intensity": null, "raman_active": true, "kinetic_energy": "F 96%", "motion": "stretches Ag–F"}, {"frequency_cm-1": 212, "symmetry": "Au (∥ b)", "relative_intensity": 23, "raman_active": false, "kinetic_energy": "Ca 58%, F 36%"}, {"frequency_cm-1": 216, "symmetry": "Ag", "relative_intensity": null, "raman_active": true, "kinetic_energy": "F 100%", "motion": "bends RhF₆ groups"}, {"frequency_cm-1": 250, "symmetry": "Bg", "relative_intensity": null, "raman_active": true, "kinetic_energy": "F 95%", "motion": "bends RhF₆ groups"}, {"frequency_cm-1": 256, "symmetry": "Au (∥ b)", "relative_intensity": 45, "raman_active": false, "kinetic_energy": "F 89%", "motion": "stretches Ag–F"}, {"frequency_cm-1": 261, "symmetry": "Bu (⊥ b)", "relative_intensity": 1, "raman_active": false, "kinetic_energy": "F 74%, Rh 21%", "motion": "bends RhF₆ groups"}, {"frequency_cm-1": 285, "symmetry": "Bu (⊥ b)", "relative_intensity": 1, "raman_active": false, "kinetic_energy": "F 89%", "motion": "bends RhF₆ groups"}, {"frequency_cm-1": 285, "symmetry": "Ag", "relative_intensity": null, "raman_active": true, "kinetic_energy": "F 100%", "motion": "bends RhF₆ groups"}, {"frequency_cm-1": 290, "symmetry": "Au (∥ b)", "relative_intensity": 13, "raman_active": false, "kinetic_energy": "F 88%", "motion": "bends RhF₆ groups"}, {"frequency_cm-1": 327, "symmetry": "Au (∥ b)", "relative_intensity": 14, "raman_active": false, "kinetic_energy": "F 85%", "motion": "bends RhF₆ groups"}, {"frequency_cm-1": 376, "symmetry": "Bu (⊥ b)", "relative_intensity": 59, "raman_active": false, "kinetic_energy": "F 57%, Ca 43%"}, {"frequency_cm-1": 395, "symmetry": "Ag", "relative_intensity": null, "raman_active": true, "kinetic_energy": "F 98%", "motion": "stretches Ag–F"}, {"frequency_cm-1": 511, "symmetry": "Ag", "relative_intensity": null, "raman_active": true, "kinetic_energy": "F 100%", "motion": "stretches Rh–F antisymmetrically"}, {"frequency_cm-1": 543, "symmetry": "Bu (⊥ b)", "relative_intensity": 58, "raman_active": false, "kinetic_energy": "F 69%, Rh 30%", "motion": "stretches Rh–F antisymmetrically"}, {"frequency_cm-1": 557, "symmetry": "Au (∥ b)", "relative_intensity": 41, "raman_active": false, "kinetic_energy": "F 65%, Rh 34%", "motion": "stretches Rh–F antisymmetrically"}, {"frequency_cm-1": 559, "symmetry": "Ag", "relative_intensity": null, "raman_active": true, "kinetic_energy": "F 100%", "motion": "stretches Rh–F"}, {"frequency_cm-1": 572, "symmetry": "Bu (⊥ b)", "relative_intensity": 100, "raman_active": false, "kinetic_energy": "F 69%, Rh 31%", "motion": "stretches Rh–F antisymmetrically"}]}}, "ground_state": {"method": "r²SCAN", "program": "dft", "energy_above_hull_meV_per_atom": 42, "magnetic_order": "ferromagnetic", "kind_of_order_is_decided_in_this_method": false}, "notes_on_the_results": {"notes": ["Those differ slightly, which adds to the error of any difference between the runs, and can by itself fail a check.", "In r²SCAN the gap is under 0.3 eV, so the crystal was relaxed again in PBEsol+U, with a U of 5 eV on Ag and 3.5 eV on Rh. These results are for that crystal, and the structure that is given is the one from which it began. The new cell is 11.5% larger, and its gap on the k-mesh is 0.47 eV.", "No line or strength counts as a value, since the structure is unstable.", "The Born charges, as means over directions and each element's atoms, are 1.42 for Ag, 2.48 for Ca, 3.36 for Rh and −1.09 for F. A line's dipole needn't follow from the mean Born charges, since their principal values run from 1.11 to 1.65 for Ag, from 1.59 to 3.10 for Ca, from 2.70 to 4.19 for Rh and from −2.31 to −0.35 for F.", "An imaginary frequency means that in PBEsol+U the crystal would distort along that vibration. Moving the atoms along the vibration at 498i cm⁻¹ would lower the space group to P-1.", "In PBEsol+U the crystal relaxed again to an a axis 12% longer than the given structure's. So the given structure's own values may differ.", "The crystal has no gap in r²SCAN, and a separate run found one of 0.13 eV in HSE06. In our tests on eight semiconductors of Ru or Ir, HSE06's gaps were 0.3 eV wider than measured on average, and r²SCAN's were the nearer in six.", "The remaining notes are on the crystal's structure and ground state.", "The magnetic order is undecided, since the lowest states are too close to rank with confidence.", "The ground state's Fermi level lies about 0.4 eV below a gap of about 1.9 eV, with 1 hole between them for every 12 atoms."]}, "run_times": {"this_property": ["PBEsol+U single point, 5 runs (12 atoms, spin-polarised): from 5 s to 17 s (both of those: 36 k-points, light settings) on 4 vCPUs (AMD EPYC), summing to 45 s.", "PBEsol+U single point (12 atoms, 256 k-points, spin-polarised): 16 s on 16 vCPUs (Intel Xeon).", "PBEsol+U relaxation, 3 runs (12 atoms, spin-polarised): from 9 s (200 k-points, 2 steps) to 96 s (240 k-points, 16 steps) on 16 vCPUs, summing to 2.0 min.", "PBEsol+U search for the lowest filling of the orbitals (12 atoms, 16 k-points, spin-polarised, light settings): 44 s on 4 vCPUs (AMD EPYC).", "PBEsol+U single point (12 atoms, 36 k-points, spin-polarised, light settings): 13 s on 4 vCPUs (AMD EPYC).", "PBEsol+U single point with band energies, 2 runs (12 atoms, 200 k-points, spin-polarised): 14 s (bands at 17 k-points) and 25 s (bands at 213 k-points) on 16 vCPUs (Intel Xeon).", "PBEsol+U DFPT Γ-point phonons, permittivity and Born charges with their ground state (12 atoms, 200 k-points, 800-point k-mesh for the field's response in a reduced basis, spin-polarised): 31 min on 16 vCPUs (Intel Xeon).", "Together these used 9.3 vCPU-hours."]}}